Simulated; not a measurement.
{"formula": "Cs3KZn2Br8", "space_group": "P-3m1", "property": "effective masses", "method": {"name": "r²SCAN+rVV10 without spin–orbit coupling or phonons, as the bare bands' conductivity masses, averaged over each edge's carriers at 300 K", "program": "The DFT code and BoltzTraP2 26.3.1", "known_error": "We have no test on bands as narrow as its holes', whose masses depend strongly on the functional, and whose real carriers often hop as small polarons, while in our tests the electrons' masses of 12 semiconductors were 8% off HSE06's."}, "notes": ["A carrier's mass is the harmonic mean over directions.", "The distance to the next band is the least at one k-point, among the states within 0.1 eV of the edge.", "Spin–orbit coupling splits a degenerate valence top, and can make the holes' density-of-states mass lighter.", "The remaining notes are on the crystal's structure and ground state.", "The gap of a halide in r²SCAN+rVV10 is typically 25 to 35% too narrow, by our tests."], "structure": {"cell": {"a": 7.787, "c": 10.033}, "sites": [["Cs", "1a", 0, 0, 0], ["Cs", "2d", "1/3", "2/3", 0.3796], ["K", "1b", 0, 0, 0.5], ["Zn", "2d", "1/3", "2/3", 0.8034], ["Br", "2d", "1/3", "2/3", 0.036], ["Br", "6i", 0.1708, 0.8292, 0.7019]], "relaxed_in": "r²SCAN+rVV10", "starting_structure": "a calculated one from the Alexandria database"}, "values": {"electron_mass_mₑ": 0.37, "electron_masses_by_direction_mₑ": {"in the ab plane": 0.36, "along c": 0.39}, "electron_density_of_states_mass_mₑ": 0.36, "effective_density_of_conduction_states_at_300_K_per_cm3": 5.5e+18, "conduction_bottom_at": "Γ", "distance_to_the_next_conduction_band_eV": 0.87, "hole_mass_mₑ": 7.3, "hole_masses_by_direction_mₑ": {"in the ab plane": 5.7, "along c": 16}, "hole_density_of_states_mass_mₑ": 7.4, "effective_density_of_valence_states_at_300_K_per_cm3": 5e+20, "valence_top_at": "Γ", "distance_to_the_next_valence_band_eV": 0.0}, "ground_state": {"method": "r²SCAN+rVV10", "program": "dft", "energy_above_hull_meV_per_atom": 44, "magnetic_order": "none"}, "notes_on_the_results": {"notes": ["Two bands meet at the valence top, to within 5 meV."]}, "run_times": {"this_property": ["r²SCAN+rVV10 single point with band energies, 5 runs (14 atoms, 18 k-points): from 7 s (bands at 19 k-points) to 35 s (bands at 320 k-points) on 16 vCPUs (Intel Xeon), summing to 1.8 min.", "BoltzTraP2, band interpolation and Boltzmann transport (14 atoms, 12 bands, 114 irreducible k-points): 4 s on 4 vCPUs (AMD EPYC).", "Together these used 29 vCPU-minutes."]}}